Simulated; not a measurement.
{"material": "amorphous SiO₂/largely crystalline HfO₂ with an oxide layer of 75% Sm and 25% Ti", "family": "dipole layers between amorphous silica and largely crystalline hafnia", "design": {"dopant": "Ti", "codopant": "Sm", "share": 75}, "added_cations_1e14_per_cm2": {"Sm": 5.44, "Ti": 1.81}, "method": "Learned potentials made this structure. NEP89 quenched the two films, and PET-MAD relaxed them, and then, with every mass set to 25 u, melted the middle of the stack at 5000 K, held it at 3200 K for 4.5 ps, cooled it to 1400 K in 9 ps and then to 100 K, and relaxed it. r²SCAN in our DFT code at 500 eV (PAW, Γ point, dipole correction) then relaxed it for up to 12 steps, towards 0.12 eV/Å. Atoms tagged 0 stayed where the potentials put them, and those tagged 2 moved as one body. The undoped stacks' and crystalline oxides' values were calculated beforehand in our DFT code, with the same PAW files. A threshold shift is the vacuum step of a blank, which is the same stack with a layer of HfO₂, less this stack's. The learned potential is poor for open 4f shells, so it melted Y in place of Sm, and only the DFT relaxation tells the two apart. There Sm is trivalent, with its 4f electrons held in the core, so their levels are left out of the gap.", "check_against_measurements": "This method missed its check: for six elements, differences between mean shifts were 0.32 V off, where 0.25 was allowed and predicting no change gives 0.44. That supports a large change's direction, and not its size. The other quantities are unchecked. No measured shift was compared for Sm. Measured with Ti alone, in other stacks: about +0.25 V for 1 nm of its oxide (Maeng et al., Applied Physics Letters 96, 082905, 2010).", "limits": "There is no silicon channel, gate metal or fixed charge, and the layer was put at the interface by hand. The potentials have no explicit long-range electrostatics. PET-MAD's energies favour large dipoles more than r²SCAN's do, so it probably exaggerates differences between layers. The slab's free faces can set its gap. The melt's height is fixed by an assumed volume for each oxide, which the added thickness mostly repeats.", "note": "This is one small glass. Its step scatters from glass to glass by 0.6 to 1.2 V, depending on the layer, so only the mean of many is a prediction. A state's shares are as our DFT code divides it among the atoms, and another division would give other shares.", "caution": "Some of these results are doubtful; see the notes after them.", "zero_of_the_shifts": "The blank only adds HfO₂ to HfO₂, which should shift nothing, yet its vacuum step lies 0.26 ± 0.05 V from that of the stack with no layer, for an unknown cause. So the zero of these shifts is unsure by about that much, and those from the blank were mostly more negative than the measured ones.", "threshold_shift_of_all_cells_V": {"mean": -0.375, "standard_error": 0.073, "cells": 128, "mean_from_the_stack_with_no_layer": -0.11}, "r2SCAN": {"vacuum_step_hafnia_less_silica_eV": -0.544, "slab_gap_eV": 4.073, "highest_filled_state_shares": {"Si": 0.03, "O": 0.94, "Hf": 0.01, "Sm": 0.01, "Ti": 0.0}, "lowest_empty_state_shares": {"Si": 0.01, "O": 0.27, "Hf": 0.06, "Sm": 0.03, "Ti": 0.64}, "threshold_shift_V": 0.148, "largest_force_left_eV_per_angstrom": 0.07, "dopants": {"Sm": {"effective_coordination_number": 5.76, "oxygen_bond_angstrom": 2.359, "share_of_its_oxygens_on_Si": 0.5, "share_of_its_oxygens_on_Hf": 0.5}, "Ti": {"effective_coordination_number": 4.27, "oxygen_bond_angstrom": 1.856, "share_of_its_oxygens_on_Si": 0.22, "share_of_its_oxygens_on_Hf": 0.56}}, "Si_O_Si_bridges": 40, "oxygens_on_one_Si": 16, "O_O_bonds": 0}, "structure_from_the_learned_potentials": {"cell_angstrom": [10.5, 10.5, 30.0], "elements": "Si O O Si Si Si Si O O Si Si O Si O O O O O O Si O O Si O O O O Si O Si O Si O O O O O O Si O O O Si O Si O Si Si O Si O Si Si O O Si O O O O O O O Si O Si O O O O O O O O O O Hf O O O O O O Hf Hf O Hf Hf Hf Hf O Hf O O Hf Hf Hf O O O O O O Hf Hf O O O O O O O Hf O O Hf O O O O O Hf O Hf O O O O O O O Hf O Hf O Hf Hf O O O Hf O Hf Hf O O Sm O Sm O Sm O O O O O O Sm Sm O Sm Ti Ti O O", "tags": "111001111100101010001101100110101000101010111000011100101001101101110101111211211211111112111211211121221121112122111221211122121221121121112211111111111111111111111", "positions_angstrom": [[0.458, 2.923, 13.57], [4.524, 4.545, 10.601], [3.711, 6.273, 12.877], [3.596, 3.694, 6.523], [5.059, 10.08, 8.343], [9.02, 3.922, 11.855], [2.879, 6.843, 11.604], [8.21, 0.39, 11.598], [9.571, 2.665, 12.717], [1.516, 9.625, 12.602], [6.963, 6.134, 8.111], [6.933, 4.547, 8.401], [9.363, 9.962, 11.023], [4.485, 0.013, 5.133], [7.844, 6.965, 18.832], [4.47, 0.942, 7.647], [10.382, 4.379, 11.144], [0.477, 1.61, 7.79], [4.698, 9.013, 7.195], [1.615, 8.083, 6.982], [6.843, 2.524, 16.882], [10.368, 5.963, 9.199], [4.222, 6.594, 6.476], [3.229, 2.197, 15.026], [7.846, 3.606, 10.754], [10.227, 4.294, 7.132], [6.672, 10.283, 8.51], [4.679, 8.988, 11.066], [5.408, 3.512, 14.092], [5.058, 1.201, 6.13], [10.396, 0.141, 16.481], [3.952, 9.093, 5.732], [10.045, 10.488, 9.646], [4.401, 7.62, 5.196], [2.312, 8.982, 5.773], [0.42, 6.954, 6.91], [4.537, 9.32, 12.647], [8.428, 6.353, 7.408], [4.303, 3.304, 9.61], [5.656, 6.439, 7.219], [10.46, 9.746, 12.237], [4.059, 3.789, 8.071], [2.806, 1.753, 11.72], [3.173, 2.284, 10.24], [7.162, 3.213, 9.316], [4.502, 2.638, 5.679], [7.608, 0.792, 7.611], [0.862, 3.185, 7.607], [8.03, 2.126, 8.482], [7.331, 7.816, 10.692], [1.87, 9.741, 14.193], [0.839, 4.967, 10.024], [9.959, 5.845, 7.649], [2.048, 3.235, 6.507], [8.816, 8.414, 10.745], [10.395, 0.1, 8.044], [6.891, 7.168, 9.314], [1.39, 3.783, 9.034], [3.802, 5.15, 5.875], [3.97, 7.586, 10.656], [4.335, 9.93, 9.78], [8.996, 0.065, 7.182], [9.364, 6.85, 14.731], [4.512, 2.118, 14.119], [0.916, 9.347, 7.783], [2.016, 6.24, 17.15], [5.743, 2.51, 9.628], [6.32, 9.046, 11.002], [6.688, 1.162, 6.295], [1.986, 5.828, 10.757], [2.917, 7.122, 7.391], [6.946, 6.717, 11.809], [3.686, 7.715, 21.391], [6.785, 1.763, 20.14], [0.323, 1.911, 14.841], [6.798, 0.234, 24.867], [6.578, 4.226, 15.66], [6.394, 5.983, 14.34], [8.728, 6.01, 23.227], [1.704, 3.275, 20.177], [4.196, 2.717, 20.515], [9.992, 3.97, 22.486], [7.834, 5.624, 16.532], [9.101, 1.772, 16.078], [9.836, 7.26, 19.105], [8.547, 0.978, 18.004], [4.527, 4.12, 18.472], [5.149, 6.864, 20.478], [0.179, 2.338, 21.479], [5.326, 5.81, 23.737], [9.188, 7.435, 21.1], [5.632, 2.275, 21.88], [8.896, 10.082, 20.162], [3.638, 9.402, 23.695], [6.924, 10.215, 20.099], [10.391, 5.893, 21.96], [7.665, 7.588, 22.521], [3.547, 0.197, 20.684], [4.086, 9.353, 16.24], [5.148, 7.365, 18.519], [6.71, 4.812, 24.711], [9.49, 3.582, 17.327], [0.43, 7.511, 22.991], [5.558, 9.853, 23.677], [3.757, 8.935, 18.12], [2.263, 10.315, 18.158], [7.472, 2.677, 22.777], [6.269, 6.048, 21.958], [3.948, 2.281, 17.948], [3.945, 5.253, 20.108], [2.05, 2.473, 22.612], [0.5, 8.714, 19.92], [2.802, 0.545, 22.439], [6.124, 7.881, 23.847], [8.438, 3.527, 15.063], [9.689, 5.066, 15.613], [7.977, 0.372, 15.184], [6.444, 0.266, 22.06], [4.684, 4.097, 22.714], [5.295, 5.159, 16.916], [3.572, 6.542, 24.239], [3.012, 4.11, 21.613], [0.116, 5.542, 19.905], [10.397, 10.384, 18.614], [8.607, 9.268, 23.138], [9.951, 0.802, 22.582], [5.53, 10.062, 18.605], [8.963, 2.397, 24.816], [7.042, 8.468, 16.577], [1.899, 5.636, 22.204], [4.518, 1.288, 23.263], [2.722, 1.515, 19.345], [9.564, 2.997, 19.881], [8.24, 0.926, 23.697], [6.434, 4.229, 19.155], [10.268, 9.327, 21.78], [8.364, 4.053, 23.912], [6.512, 8.42, 20.965], [0.898, 0.741, 20.398], [1.099, 2.03, 17.974], [2.522, 7.669, 22.995], [1.517, 9.6, 22.743], [7.819, 2.865, 18.797], [0.576, 3.954, 18.553], [1.995, 8.057, 12.318], [7.689, 8.555, 13.709], [6.161, 0.234, 16.57], [2.434, 6.663, 15.672], [3.42, 8.063, 14.398], [4.223, 1.855, 12.529], [9.064, 8.934, 15.6], [1.701, 2.602, 12.555], [0.501, 4.39, 14.265], [2.385, 7.46, 18.139], [2.295, 0.205, 11.669], [8.44, 5.045, 12.838], [5.49, 0.909, 14.574], [5.495, 5.052, 12.381], [1.966, 0.825, 16.025], [9.777, 8.624, 17.672], [6.74, 10.342, 13.015], [6.742, 6.894, 17.451], [7.833, 6.73, 13.564], [2.464, 4.775, 17.788], [0.333, 5.894, 17.262]]}, "structure_after_r2SCAN": {"cell_angstrom": [10.5, 10.5, 30.0], "elements": "Si O O Si Si Si Si O O Si Si O Si O O O O O O Si O O Si O O O O Si O Si O Si O O O O O O Si O O O Si O Si O Si Si O Si O Si Si O O Si O O O O O O O Si O Si O O O O O O O O O O Hf O O O O O O Hf Hf O Hf Hf Hf Hf O Hf O O Hf Hf Hf O O O O O O Hf Hf O O O O O O O Hf O O Hf O O O O O Hf O Hf O O O O O O O Hf O Hf O Hf Hf O O O Hf O Hf Hf O O Sm O Sm O Sm O O O O O O Sm Sm O Sm Ti Ti O O", "tags": "111001111100101010001101100110101000101010111000011100101001101101110101111211211211111112111211211121221121112122111221211122121221121121112211111111111111111111111", "positions_angstrom": [[0.529, 2.728, 13.549], [4.467, 4.519, 10.574], [3.85, 6.098, 12.793], [3.596, 3.694, 6.523], [5.059, 10.08, 8.343], [9.048, 3.81, 11.861], [3.028, 6.704, 11.534], [8.338, 0.307, 11.648], [9.653, 2.543, 12.656], [1.652, 9.466, 12.588], [6.963, 6.134, 8.111], [6.933, 4.547, 8.401], [9.47, 9.893, 11.024], [4.485, 0.013, 5.133], [8.122, 6.714, 18.864], [4.47, 0.942, 7.647], [10.369, 4.426, 11.19], [0.477, 1.61, 7.79], [4.698, 9.013, 7.195], [1.615, 8.083, 6.982], [7.032, 2.358, 16.957], [10.351, 5.942, 9.203], [4.222, 6.594, 6.476], [3.226, 2.267, 14.979], [7.86, 3.546, 10.742], [10.227, 4.294, 7.132], [6.672, 10.283, 8.51], [4.775, 8.898, 11.049], [5.605, 3.302, 14.136], [5.058, 1.201, 6.13], [10.565, -0.039, 16.537], [3.952, 9.093, 5.732], [10.089, 10.489, 9.646], [4.401, 7.62, 5.196], [2.312, 8.982, 5.773], [0.42, 6.954, 6.91], [4.628, 9.191, 12.634], [8.428, 6.353, 7.408], [4.285, 3.274, 9.597], [5.656, 6.439, 7.219], [10.602, 9.61, 12.192], [4.059, 3.789, 8.071], [2.891, 1.651, 11.709], [3.211, 2.191, 10.22], [7.16, 3.208, 9.296], [4.502, 2.638, 5.679], [7.608, 0.792, 7.611], [0.862, 3.185, 7.607], [8.03, 2.126, 8.482], [7.433, 7.758, 10.702], [1.965, 9.518, 14.192], [0.829, 4.956, 10.032], [9.959, 5.845, 7.649], [2.048, 3.235, 6.507], [8.914, 8.364, 10.69], [10.395, 0.1, 8.044], [6.917, 7.128, 9.338], [1.39, 3.783, 9.034], [3.802, 5.15, 5.875], [4.108, 7.485, 10.602], [4.39, 9.873, 9.796], [8.996, 0.065, 7.182], [9.473, 6.575, 14.715], [4.547, 2.034, 14.153], [0.916, 9.347, 7.783], [2.261, 5.854, 17.2], [5.746, 2.511, 9.628], [6.416, 8.98, 11.0], [6.688, 1.162, 6.295], [2.021, 5.789, 10.701], [2.917, 7.122, 7.391], [7.123, 6.635, 11.815], [3.942, 7.277, 21.441], [7.006, 1.383, 20.184], [0.4, 1.651, 14.77], [7.031, -0.167, 24.905], [6.748, 4.028, 15.699], [6.451, 5.874, 14.424], [8.961, 5.61, 23.265], [1.93, 2.912, 20.228], [4.416, 2.298, 20.534], [10.225, 3.569, 22.524], [8.005, 5.4, 16.561], [9.249, 1.556, 16.095], [10.131, 6.939, 19.145], [8.67, 0.682, 18.024], [4.765, 3.7, 18.516], [5.396, 6.45, 20.504], [0.421, 1.952, 21.538], [5.558, 5.41, 23.774], [9.43, 7.054, 21.14], [5.861, 1.892, 21.923], [9.117, 9.692, 20.167], [3.871, 9.001, 23.733], [7.142, 9.82, 20.154], [10.619, 5.497, 22.002], [7.897, 7.188, 22.559], [3.715, -0.221, 20.71], [4.216, 9.068, 16.348], [5.364, 7.029, 18.563], [6.943, 4.411, 24.748], [9.679, 3.283, 17.388], [0.663, 7.11, 23.029], [5.791, 9.452, 23.714], [3.92, 8.591, 18.212], [2.41, 9.955, 18.219], [7.705, 2.276, 22.815], [6.501, 5.64, 21.992], [4.23, 1.798, 17.93], [4.184, 4.84, 20.142], [2.283, 2.073, 22.65], [0.759, 8.364, 19.986], [3.035, 0.144, 22.477], [6.356, 7.48, 23.885], [8.613, 3.316, 15.112], [9.86, 4.845, 15.672], [8.054, 0.216, 15.213], [6.676, -0.135, 22.097], [4.917, 3.696, 22.751], [5.453, 4.795, 17.002], [3.804, 6.141, 24.277], [3.243, 3.724, 21.647], [0.348, 5.191, 19.947], [10.603, 10.064, 18.646], [8.84, 8.867, 23.176], [10.184, 0.401, 22.62], [5.682, 9.676, 18.743], [9.196, 1.997, 24.854], [7.262, 8.252, 16.686], [2.132, 5.236, 22.242], [4.751, 0.887, 23.301], [2.932, 1.14, 19.38], [9.792, 2.64, 19.935], [8.473, 0.525, 23.735], [6.644, 3.894, 19.263], [10.499, 8.924, 21.839], [8.597, 3.652, 23.95], [6.742, 8.02, 21.012], [1.105, 0.402, 20.4], [1.36, 1.737, 18.02], [2.754, 7.268, 23.032], [1.75, 9.2, 22.781], [8.046, 2.538, 18.879], [0.79, 3.61, 18.607], [2.146, 7.918, 12.266], [7.797, 8.383, 13.745], [6.221, 0.131, 16.73], [2.652, 6.28, 15.721], [3.584, 7.792, 14.406], [4.305, 1.822, 12.532], [9.265, 8.736, 15.604], [1.748, 2.479, 12.496], [0.599, 4.174, 14.28], [2.606, 7.06, 18.216], [2.44, 0.086, 11.71], [8.3, 4.777, 12.896], [5.373, 0.743, 14.69], [5.716, 4.791, 12.319], [2.216, 0.604, 16.024], [10.091, 8.312, 17.693], [6.816, 10.255, 13.094], [6.978, 6.685, 17.526], [7.899, 6.565, 13.621], [2.695, 4.387, 17.844], [0.569, 5.555, 17.312]]}, "notes_on_the_results": {"known_limit": "Where our DFT code holds a lanthanide's 4f shell in the core, it uses pslibrary's PAW files with an added f projector. That projector was set by agreement with VASP, so a repeat in VASP isn't wholly independent. "}, "run_times": ["melt and quench of 2 cells with the learned potential PET-MAD, 64 runs (165 atoms): 2,816 to 5,030 s each on 4 vCPUs (AMD EPYC, Intel Xeon).", "r²SCAN relaxation in our DFT code, 128 runs (165 atoms): 167 to 1,316 s each on 16 vCPUs (AMD EPYC, Intel Xeon).", "HSE06 single point in our DFT code, 4 runs (165 atoms): 504 to 948 s each on 16 vCPUs (AMD EPYC, Intel Xeon)."]}